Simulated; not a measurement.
{"formula": "Ba5Bi2O10", "space_group": "Cc", "property": "dielectric response", "method": {"name": "r²SCAN perturbation theory, at 0 K", "program": "dft", "known_error": "In our tests of r²SCAN on salts of Pb or Bi, without spin–orbit coupling, the static permittivity was typically 17% from the measured one and up to 68% (12 crystals), and no electronic permittivity under 10 was compared with a measurement."}, "notes": ["r²SCAN can greatly overstate the polar distortion of a salt of Pb or Bi, and the frequencies and the static permittivity may then be well off.", "The indices and the reflectance, at normal incidence, hold well below the gap and above the vibrations, and the polarisability is by Clausius and Mossotti's relation. A single permittivity is a mean over directions, and the single index and the reflectance follow from the mean electronic permittivity. The principal indices are listed lowest first, and the birefringence is their spread.", "Tensors have x along a and y in the plane of a and b, and a Born tensor is that of the atom at its site's listed position, with a row for each direction of the field. An element's sites are numbered in the structure's order.", "The listed frequencies are harmonic, at Γ and transverse, with each degenerate set given once. Stability away from Γ wasn't calculated.", "The static permittivity is for a cell that keeps its shape, so it leaves out any part from a piezoelectric strain.", "The remaining notes are on the crystal's structure and ground state.", "The gap in r²SCAN is typically 20 to 30% too narrow, by our tests."], "caution": "The crystal's structure or ground state is in some doubt; see the notes after the results.", "values": {"static_permittivity": 19.3, "electronic_permittivity": 4.1, "ionic_permittivity": 15.2, "refractive_index": 2.02, "principal_refractive_indices": [1.981, 2.001, 2.091], "birefringence": 0.109, "reflectance_below_the_gap": 0.115, "electronic_polarisability_Å3_per_formula_unit": 38.1, "static_permittivity_tensor": [[19.9, 0, 2.5], [0, 17.8, 0], [2.5, 0, 20.3]], "electronic_permittivity_tensor": [[3.93, 0, 0.05], [0, 4.0, 0], [0.05, 0, 4.36]], "born_charges_e": [{"site": "Ba1", "mean": 2.68, "tensor": [[2.52, -0.06, 0.13], [-0.2, 2.76, -0.25], [0.15, -0.24, 2.76]]}, {"site": "Ba2", "mean": 2.7, "tensor": [[2.69, -0.26, -0.19], [-0.1, 2.63, 0.23], [-0.17, 0.25, 2.77]]}, {"site": "Ba3", "mean": 2.91, "tensor": [[2.39, 0.09, 0.21], [0.22, 2.91, 0.02], [0.14, 0.3, 3.44]]}, {"site": "Ba4", "mean": 2.9, "tensor": [[2.84, 0.01, 0.13], [0.16, 2.39, -0.07], [0.23, 0.14, 3.48]]}, {"site": "Ba5", "mean": 2.65, "tensor": [[2.77, -0.07, -0.23], [0.05, 2.92, -0.29], [-0.06, -0.19, 2.26]]}, {"site": "Bi1", "mean": 4.08, "tensor": [[3.63, 0.04, 0.04], [0.08, 3.8, -0.01], [-0.04, 0.11, 4.82]]}, {"site": "Bi2", "mean": 4.08, "tensor": [[3.8, 0.01, 0.07], [-0.02, 3.61, -0.07], [0.02, -0.11, 4.83]]}, {"site": "O1", "mean": -2.24, "tensor": [[-1.85, 0.18, -0.19], [0.22, -2.68, 0.51], [-0.16, 0.5, -2.18]]}, {"site": "O2", "mean": -2.23, "tensor": [[-2.09, 0.29, 0.57], [0.3, -2.3, -0.28], [0.42, -0.19, -2.31]]}, {"site": "O3", "mean": -2.04, "tensor": [[-2.11, -0.06, 0.06], [-0.03, -1.59, 0.11], [0.1, 0.07, -2.41]]}, {"site": "O4", "mean": -2.22, "tensor": [[-2.59, 0.32, -0.48], [0.4, -1.88, 0.14], [-0.42, 0.13, -2.19]]}, {"site": "O5", "mean": -2.1, "tensor": [[-2.19, 0.35, -0.31], [0.36, -1.92, 0.26], [-0.26, 0.18, -2.19]]}, {"site": "O6", "mean": -2.26, "tensor": [[-2.42, 0.08, 0.48], [0.07, -1.87, -0.45], [0.37, -0.36, -2.48]]}, {"site": "O7", "mean": -2.05, "tensor": [[-1.78, -0.25, -0.08], [-0.2, -1.93, 0.1], [-0.03, 0.13, -2.44]]}, {"site": "O8", "mean": -2.69, "tensor": [[-2.24, -0.12, -0.1], [-0.1, -2.42, 0.02], [-0.21, 0.11, -3.42]]}, {"site": "O9", "mean": -2.13, "tensor": [[-1.68, 0.04, 0.07], [0.01, -2.39, -0.46], [0.05, -0.38, -2.33]]}, {"site": "O10", "mean": -2.04, "tensor": [[-1.66, 0.18, -0.19], [0.17, -2.06, -0.14], [-0.12, -0.09, -2.4]]}], "infrared_active_frequencies_cm-1": [28, 28, 37, 39, 42, 48, 57, 59, 63, 66, 70, 74, 76, 77, 78, 85, 88, 90, 94, 96, 97, 101, 101, 104, 106, 108, 110, 111, 111, 117, 120, 123, 124, 125, 128, 129, 132, 135, 146, 153, 154, 160, 162, 170, 172, 176, 177, 181, 183, 200, 206, 209, 213, 218, 222, 231, 233, 250, 254, 261, 267, 272, 284, 289, 296, 304, 312, 312, 321, 323, 326, 338, 343, 352, 358, 363, 369, 369, 416, 417, 420, 423, 423, 462, 494, 514, 516, 530, 531, 531, 532, 544, 547, 553, 554, 604, 620, 624, 629], "permittivity_that_each_adds": [0.18, 0.25, 0.0, 0.12, 0.57, 1.74, 0.06, 0.24, 0.25, 0.08, 0.52, 0.22, 0.0, 0.05, 0.16, 0.57, 0.01, 0.0, 0.41, 0.26, 0.54, 0.42, 0.34, 0.09, 0.1, 0.1, 0.02, 0.49, 0.07, 0.38, 0.46, 0.16, 0.07, 0.0, 0.0, 0.0, 0.02, 0.08, 0.63, 0.0, 0.02, 0.08, 0.25, 0.18, 0.02, 0.02, 0.02, 0.07, 0.0, 0.14, 0.01, 0.05, 0.29, 0.0, 0.52, 0.04, 0.09, 1.03, 0.08, 0.66, 0.02, 0.12, 0.23, 0.06, 0.01, 0.02, 0.15, 0.14, 0.08, 0.11, 0.02, 0.0, 0.0, 0.3, 0.0, 0.01, 0.0, 0.01, 0.06, 0.0, 0.03, 0.0, 0.08, 0.08, 0.0, 0.0, 0.0, 0.11, 0.06, 0.01, 0.02, 0.01, 0.08, 0.04, 0.04, 0.06, 0.0, 0.0, 0.0], "other_optical_frequencies_cm-1": [], "highest_polar_longitudinal_frequency_cm-1": 630}, "structure": {"cell": {"a": 6.254, "b": 10.869, "c": 18.474, "beta": 88.55}, "sites": [["Ba", "4a", 0, 0.0088, 0], ["Ba", "4a", 0.0223, 0.0145, 0.7442], ["Ba", "4a", 0.0226, 0.3175, 0.8951], ["Ba", "4a", 0.0475, 0.3409, 0.3507], ["Ba", "4a", 0.505, 0.1685, 0.6235], ["Bi", "4a", 0.0241, 0.3473, 0.7042], ["Bi", "4a", 0.4951, 0.1716, 0.0416], ["O", "4a", 0.0899, 0.4811, 0.2439], ["O", "4a", 0.182, 0.2136, 0.4779], ["O", "4a", 0.2532, 0.3829, 0.6112], ["O", "4a", 0.2119, 0.2353, 0.0032], ["O", "4a", 0.2562, 0.2541, 0.7586], ["O", "4a", 0.2699, 0.1843, 0.2745], ["O", "4a", 0.3157, 0.067, 0.1256], ["O", "4a", 0.4463, 0.4184, 0.3729], ["O", "4a", 0.5182, 0.0174, 0.9781], ["O", "4a", 0.4655, 0.3077, 0.132]], "relaxed_in": "r²SCAN", "starting_structure": "a guess, made by putting other elements into another crystal's structure, and relaxing or resizing it with learned potentials"}, "ground_state": {"method": "r²SCAN", "program": "dft", "energy_above_hull_meV_per_atom": 5, "magnetic_order": "none"}, "notes_on_the_results": {"notes": ["Of the 15.2 that the ions add to the mean permittivity, 1.74 comes from the vibration at 48 cm⁻¹ (kinetic energy 62% Ba, 21% Bi and 17% O). The lowest vibration that adds 0.1 or more is at 28 cm⁻¹ (47% Ba, 32% Bi and 20% O), and adds 0.18. The polar vibrations' mean frequency, weighted by what each adds and taken over inverse squares, is 76 cm⁻¹.", "The lowest optical vibration's kinetic energy is 47% Ba, 32% Bi and 20% O, and the highest one's 96% O.", "The remaining notes are on the crystal's structure and ground state.", "The crystal's relaxation moved far from the starting structure."]}, "run_times": {"this_property": ["r²SCAN DFPT Γ-point phonons, permittivity and Born charges with their ground state (34 atoms, 30 k-points, further k-points of its own for the field's response): 3.1 min on 16 vCPUs (AMD EPYC)."]}}